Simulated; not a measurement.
{"reaction": "Sc(acac)3 → Sc(acac)2 + acac", "what": "Loss of acac from tris(acetylacetonato)scandium as a radical, in the gas", "ligands": {"acac": "acetylacetonato"}, "about": "Each species is calculated as one uncharged molecule in vacuum, in its lowest form found, whatever its form in a real solid, liquid or vapour. Molecules are chosen to fill series, and some have never been made.", "series": ["Loss of acac from M(acac)3 as a radical, in the gas", "Loss of X from ScX3 as a radical, in the gas"], "method": {"program": "The DFT code, in Gaussian basis sets, with all electrons and scalar relativity (X2C).", "structures": "Shapes, conformers and spins were searched with the learned potential OrbMol-v2. The lowest few of each spin were then relaxed in PBE0-D3(BJ), which also gave the harmonic vibrations. That used x2c-TZVPPall on C and H, and the energies' basis on other atoms.", "energies": "Single points on those structures, each with a search for lower electronic states, in x2c-TZVPPall (quadruple zeta from K on) with added diffuse functions, and with no counterpoise correction. Open shells are unrestricted, and so is a singlet where that lowers it. Each species has the spin that is lowest in ωB97M-V, which is the main method. ωB97M(2) is a double hybrid. Its second-order term can fail badly for a partly filled d shell, above all in the first row.", "thermal_terms": "An ideal gas at 1 bar, of rigid rotors with PBE0-D3(BJ)'s unscaled harmonic vibrations. The entropy of modes under about 100 cm⁻¹ is damped by Grimme's formula. Only one conformer counts, so entropies and free energies of floppy molecules are rough. All the methods share these terms, and the spin–orbit shift.", "charges_and_bond_orders": "Intrinsic charges and spin populations come from the DFT code's own form of intrinsic atomic orbitals, and bond orders are Wiberg–Mayer indices in similar orbitals.", "spin_orbit_coupling": "Only degenerate radicals' first-order lowering is counted, from their PBE0 orbitals, or for a free atom from the DFT code's built-in PBE atom."}, "check_against_measurements": "This reaction counts as unchecked, as the check had too few cases like it. On 30 measured transition metals' bond enthalpies (nearly all to F, Cl or methyl, and none of them to Zr or Hf), ωB97M-V is off by a mean of 18 kJ/mol (4.8%), and passes the marks that were set beforehand.", "check_of_the_search": "Of 139 random reactions that were searched again, with 2.5 times the effort and other random starts, 0 of 263 species and 2 of 32 saddles came out over 4 kJ/mol lower. The largest fall in a barrier was 41 kJ/mol (13%). The reaction enthalpies moved by a mean of 0.1 kJ/mol (0.04%). That leaves out 1 whose repeat hadn't ended.", "doubts": ["Some of these results are doubtful; see the notes after them."], "products_less_reactants": {"enthalpy_at_298_K_kJ_per_mol": {"ωB97M-V": 492.8, "PBE0-D3(BJ)": 434.7, "r²SCAN-D4": 422.4, "ωB97M(2)": 496.1}, "agreement": "The 4 values agree on its sign. They span 74 kJ/mol, or 15% of ωB97M-V's.", "its_parts_kJ_per_mol": {"ωB97M-V electronic energy": 508.9, "spin–orbit shift": 0.0, "PBE0-D3(BJ) zero-point energy": -15.4, "heating to 298 K": -0.8}, "PBE0-D3(BJ)_entropy_at_298_K_J_per_mol_K": 199, "ωB97M-V_Gibbs_energy_at_1_bar_kJ_per_mol": {"298 K": 433, "500 K": 390, "700 K": 346}, "D3(BJ)_dispersion's_part_of_PBE0's_value_kJ_per_mol": 19.8}, "the_broken_bond_in_PBE0-D3(BJ)": {"ligand": "acac", "binds": "by 2 of its 2 possible donor atoms", "distances_Å": {"Sc–O": [2.088, 2.088]}, "sum_of_those_bonds'_orders": 0.85, "ligand's_intrinsic_charge_e": -0.49, "ligand's_Bader_charge_e": -0.74, "electronic_energy_to_part_the_unrelaxed_fragments_kJ_per_mol": 600, "their_relaxation_afterwards_kJ_per_mol": {"the rest": -94, "the ligand": -56}}, "ceilings_on_the_rate": {"method": "A rough ceiling, as no path was searched: the equilibrium constant, times the rate at which the two products would rejoin if every collision of hard spheres 5 Å across did so, and at most kT/h. A barrier to rejoining, a change of spin or the need to line up makes the real rate lower, perhaps by powers of ten. It's the forward rate alone, in the high-pressure limit, so a small molecule at a reactor's pressure can be far slower, and a surface far faster. The rates aren't checked against measurements, and an error of 10 kJ/mol changes one 8-fold at 300 °C. The methods share their entropies, whose error can be tenfold too, and isn't in the spread.", "200 °C": {"log10_of_the_rate_per_s": {"ωB97M-V": -34.0, "PBE0-D3(BJ)": -27.6, "r²SCAN-D4": -26.2, "ωB97M(2)": -34.4}, "spread_across_methods_in_powers_of_ten": 8.1, "in_ωB97M-V": {"set_by": "the products' parting", "ΔH_kJ_per_mol": 492, "log10_of_the_prefactor_of_exp(−ΔH/RT)_per_s": 20.3}}, "300 °C": {"log10_of_the_rate_per_s": {"ωB97M-V": -24.4, "PBE0-D3(BJ)": -19.1, "r²SCAN-D4": -18.0, "ωB97M(2)": -24.7}, "spread_across_methods_in_powers_of_ten": 6.7, "in_ωB97M-V": {"set_by": "the products' parting", "ΔH_kJ_per_mol": 491, "log10_of_the_prefactor_of_exp(−ΔH/RT)_per_s": 20.3}}, "400 °C": {"log10_of_the_rate_per_s": {"ωB97M-V": -17.7, "PBE0-D3(BJ)": -13.2, "r²SCAN-D4": -12.2, "ωB97M(2)": -18.0}, "spread_across_methods_in_powers_of_ten": 5.7, "in_ωB97M-V": {"set_by": "the products' parting", "ΔH_kJ_per_mol": 490, "log10_of_the_prefactor_of_exp(−ΔH/RT)_per_s": 20.3}}}, "species": [{"species": "Sc(acac)3", "name": "tris(acetylacetonato)scandium", "formula": "C15H21O6Sc", "spin": "singlet", "starts_relaxed": {"by the learned potential": 32, "by DFT, until clearly higher": 1}, "in_PBE0-D3(BJ)": {"bonds_to_the_centre": [{"ligand": "acac", "count": 3, "binds": "by 2 of its 2 possible donor atoms", "distances_Å": {"Sc–O": [2.088, 2.088]}, "sum_of_those_bonds'_orders": 0.85, "ligand's_intrinsic_charge_e": -0.49}], "angles_degrees": {"O–Sc–O": [81, 91, 92, 96, 97, 169, 170]}, "centre's_charge_e": {"intrinsic": 1.48, "Bader": 2.22}, "dipole_moment_D": 0.04, "highest_filled_level_eV": -6.43, "orbital_gap_eV": 5.08, "zero_point_energy_kJ_per_mol": 887.8, "entropy_at_298_K_J_per_mol_K": 724, "strongest_harmonic_infrared_bands_[cm⁻¹,km/mol]": [[449, 390], [1451, 358], [1510, 323], [1579, 1294], [1652, 2228]], "atoms_Å": "Sc 0.000 0.000 0.000; C 0.202 0.631 -4.361; C 0.385 -0.106 -3.069; O 0.031 0.510 -2.025; C 0.921 -1.397 -3.080; C 1.120 -2.153 -1.921; C 1.716 -3.524 -2.026; O 0.828 -1.762 -0.756; H 0.755 1.572 -4.315; H -0.853 0.885 -4.476; H 0.534 0.055 -5.223; H 1.199 -1.830 -4.030; H 1.028 -4.246 -1.581; H 2.635 -3.555 -1.437; H 1.933 -3.811 -3.053; C -0.847 -1.900 3.890; C -1.144 -1.413 2.505; O -0.194 -0.837 1.903; C -2.416 -1.614 1.960; C -2.773 -1.199 0.674; C -4.164 -1.446 0.175; O -1.991 -0.616 -0.130; H -0.016 -2.608 3.845; H -1.704 -2.376 4.361; H -0.515 -1.057 4.500; H -3.160 -2.113 2.563; H -4.114 -2.032 -0.745; H -4.623 -0.488 -0.080; H -4.786 -1.963 0.904; C 3.760 2.014 1.128; C 2.286 1.889 0.886; O 1.885 0.765 0.470; C 1.452 2.985 1.123; C 0.068 2.951 0.933; C -0.748 4.179 1.199; O -0.572 1.934 0.540; H 4.293 1.775 0.206; H 4.047 3.006 1.469; H 4.059 1.272 1.871; H 1.899 3.905 1.470; H -1.271 4.461 0.283; H -1.512 3.944 1.944; H -0.145 5.016 1.546"}}, {"species": "Sc(acac)2", "name": "bis(acetylacetonato)scandium", "formula": "C10H14O4Sc", "spin": "doublet", "⟨S²⟩_in_ωB97M-V": 0.765, "starts_relaxed": {"by the learned potential": 32, "by DFT, until clearly higher": 1}, "in_PBE0-D3(BJ)": {"bonds_to_the_centre": [{"ligand": "acac", "count": 2, "binds": "by 2 of its 2 possible donor atoms", "distances_Å": {"Sc–O": [1.985, 1.985]}, "sum_of_those_bonds'_orders": 1.21, "ligand's_intrinsic_charge_e": -0.69}], "angles_degrees": {"O–Sc–O": [89, 120, 121]}, "centre's_charge_e": {"intrinsic": 1.38, "Bader": 2.03}, "centre's_intrinsic_spin_population": 0.32, "dipole_moment_D": 0.0, "highest_filled_level_eV": -3.47, "orbital_gap_eV": 1.58, "zero_point_energy_kJ_per_mol": 586.8, "entropy_at_298_K_J_per_mol_K": 550, "strongest_harmonic_infrared_bands_[cm⁻¹,km/mol]": [[225, 542], [423, 521], [923, 708], [1283, 783], [1363, 1235]], "atoms_Å": "Sc 0.000 0.000 0.000; C -2.229 -0.325 -3.666; C -1.894 0.147 -2.291; O -0.811 -0.349 -1.778; C -2.712 1.063 -1.627; C -2.501 1.575 -0.346; C -3.455 2.553 0.255; O -1.490 1.250 0.398; H -2.336 -1.413 -3.668; H -1.409 -0.087 -4.348; H -3.147 0.124 -4.043; H -3.591 1.407 -2.155; H -2.927 3.477 0.505; H -3.852 2.153 1.192; H -4.283 2.784 -0.413; C 4.172 0.770 0.723; C 2.857 0.073 0.831; O 1.888 0.597 0.146; C 2.712 -1.066 1.625; C 1.538 -1.800 1.803; C 1.513 -3.004 2.684; O 0.412 -1.500 1.233; H 4.067 1.808 1.047; H 4.491 0.796 -0.323; H 4.944 0.287 1.318; H 3.591 -1.411 2.152; H 2.484 -3.205 3.133; H 0.773 -2.865 3.478; H 1.197 -3.877 2.107"}}, {"species": "acac", "name": "the neutral radical of the acetylacetonato ligand", "formula": "C5H7O2", "smiles": "CC(=O)C=C(C)[O]", "spin": "doublet", "⟨S²⟩_in_ωB97M-V": 0.77}], "notes_on_the_results": {"doubts": ["Without the double hybrid the functionals' values of the reaction energy still span 70 kJ/mol, and no CCSD(T) decides between them."]}, "run_times": ["search over shapes, conformers and spins, with the learned potential OrbMol-v2, 3 runs (14 to 43 atoms): 49 to 494 s each on 4 vCPUs (AMD EPYC).", "PBE0-D3(BJ) relaxations and vibrations, in the DFT code (43 atoms): 501 s on 32 vCPUs (Intel Xeon).", "single points in four functionals, with PBE0's charges and bond orders, in the DFT code (43 atoms): 229 s on 32 vCPUs (Intel Xeon).", "PBE0-D3(BJ) relaxations and vibrations, in the DFT code (29 atoms): 578 s on 16 vCPUs (AMD EPYC).", "single points in four functionals, with PBE0's charges and bond orders, in the DFT code (29 atoms): 364 s on 16 vCPUs (AMD EPYC).", "PBE0-D3(BJ) relaxations and vibrations, in the DFT code (14 atoms): 62 s on 4 vCPUs (AMD EPYC).", "single points in four functionals, with PBE0's charges and bond orders, in the DFT code (14 atoms): 60 s on 4 vCPUs (AMD EPYC).", "PBE0-D3(BJ) single points of the two unrelaxed fragments, in the DFT code (29 atoms): 39 s on 16 vCPUs (AMD EPYC)."]}